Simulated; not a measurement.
{"reaction": "InCl2(hfac) → InCl2 + hfac", "what": "Loss of hfac from dichloro(hexafluoroacetylacetonato)indium as a radical, in the gas", "ligands": {"hfac": "hexafluoroacetylacetonato"}, "about": "Each species is calculated as one uncharged molecule in vacuum, in its lowest form found, whatever its form in a real solid, liquid or vapour. Molecules are chosen to fill series, and some have never been made.", "series": ["Loss of hfac from MCl2(hfac) as a radical, in the gas", "Loss of X from InCl2X as a radical, in the gas", "Loss of hfac from In(hfac)Z2 as a radical, in the gas"], "method": {"program": "The DFT code, in Gaussian basis sets, with all electrons and scalar relativity (X2C).", "structures": "Shapes, conformers and spins were searched with the learned potential OrbMol-v2. The lowest few of each spin were then relaxed in PBE0-D3(BJ), which also gave the harmonic vibrations. That used x2c-TZVPPall on C and H, and the energies' basis on other atoms.", "energies": "Single points on those structures, each with a search for lower electronic states, in x2c-TZVPPall (quadruple zeta from K on) with added diffuse functions, and with no counterpoise correction. Open shells are unrestricted, and so is a singlet where that lowers it. Each species has the spin that is lowest in ωB97M-V, which is the main method. ωB97M(2) is a double hybrid.", "CCSD(T)": "On restricted Hartree–Fock orbitals, in x2c-TZVPPall, plus MP2's change on going to x2c-QZVPPall with added diffuse functions. Hf to Hg instead have cc-pwCVTZ-PP and cc-pwCVQZ-PP, with core potentials. The valence is correlated, with any shells just under it, and the rest is frozen. It isn't extrapolated to a complete basis.", "thermal_terms": "An ideal gas at 1 bar, of rigid rotors with PBE0-D3(BJ)'s unscaled harmonic vibrations. The entropy of modes under about 100 cm⁻¹ is damped by Grimme's formula. Only one conformer counts, so entropies and free energies of floppy molecules are rough. All the methods share these terms, and the spin–orbit shift.", "charges_and_bond_orders": "Intrinsic charges and spin populations come from the DFT code's own form of intrinsic atomic orbitals, and bond orders are Wiberg–Mayer indices in similar orbitals.", "spin_orbit_coupling": "Its shift is that of self-consistent two-component PBE0, in a triple-zeta basis with spin–orbit core potentials on heavy atoms. A light degenerate radical has its first-order lowering instead, and a free F, Cl or Br atom has its hydride's shift plus that lowering (an atom's from the DFT code's built-in PBE atom)."}, "check_against_measurements": "This reaction counts as unchecked, as the check had too few cases like it. On 36 measured main-group bond enthalpies (nearly all to H, halogens or alkyls, and none of them to Ga or In), ωB97M-V is off by a mean of 10 kJ/mol (3.1%), and passes the marks that were set beforehand.", "check_of_the_search": "Of 139 random reactions that were searched again, with 2.5 times the effort and other random starts, 0 of 263 species and 2 of 32 saddles came out over 4 kJ/mol lower. The largest fall in a barrier was 41 kJ/mol (13%). The reaction enthalpies moved by a mean of 0.1 kJ/mol (0.04%). That leaves out 1 whose repeat hadn't ended.", "products_less_reactants": {"enthalpy_at_298_K_kJ_per_mol": {"ωB97M-V": 367.3, "PBE0-D3(BJ)": 354.2, "r²SCAN-D4": 356.5, "ωB97M(2)": 375.0, "CCSD(T)": 368.1}, "agreement": "The 5 values agree on its sign. They span 21 kJ/mol, or 6% of ωB97M-V's.", "its_parts_kJ_per_mol": {"ωB97M-V electronic energy": 378.0, "spin–orbit shift": -0.1, "PBE0-D3(BJ) zero-point energy": -11.1, "heating to 298 K": 0.5}, "PBE0-D3(BJ)_entropy_at_298_K_J_per_mol_K": 213, "ωB97M-V_Gibbs_energy_at_1_bar_kJ_per_mol": {"298 K": 304, "500 K": 258, "700 K": 213}, "D3(BJ)_dispersion's_part_of_PBE0's_value_kJ_per_mol": 11.9}, "the_broken_bond_in_PBE0-D3(BJ)": {"ligand": "hfac", "binds": "by 2 of its 2 possible donor atoms", "distances_Å": {"In–O": [2.125, 2.125]}, "sum_of_those_bonds'_orders": 0.82, "ligand's_intrinsic_charge_e": -0.44, "ligand's_Bader_charge_e": -0.68, "electronic_energy_to_part_the_unrelaxed_fragments_kJ_per_mol": 404, "their_relaxation_afterwards_kJ_per_mol": {"the rest": -6, "the ligand": -34}}, "ceilings_on_the_rate": {"method": "A rough ceiling, as no path was searched: the equilibrium constant, times the rate at which the two products would rejoin if every collision of hard spheres 5 Å across did so, and at most kT/h. A barrier to rejoining, a change of spin or the need to line up makes the real rate lower, perhaps by powers of ten. It's the forward rate alone, in the high-pressure limit, so a small molecule at a reactor's pressure can be far slower, and a surface far faster. The rates aren't checked against measurements, and an error of 10 kJ/mol changes one 8-fold at 300 °C. The methods share their entropies, whose error can be tenfold too, and isn't in the spread.", "200 °C": {"log10_of_the_rate_per_s": {"ωB97M-V": -19.6, "PBE0-D3(BJ)": -18.2, "r²SCAN-D4": -18.4, "ωB97M(2)": -20.4, "CCSD(T)": -19.7}, "spread_across_methods_in_powers_of_ten": 2.3, "in_ωB97M-V": {"set_by": "the products' parting", "ΔH_kJ_per_mol": 366, "log10_of_the_prefactor_of_exp(−ΔH/RT)_per_s": 20.8}}, "300 °C": {"log10_of_the_rate_per_s": {"ωB97M-V": -12.5, "PBE0-D3(BJ)": -11.3, "r²SCAN-D4": -11.5, "ωB97M(2)": -13.2, "CCSD(T)": -12.6}, "spread_across_methods_in_powers_of_ten": 1.9, "in_ωB97M-V": {"set_by": "the products' parting", "ΔH_kJ_per_mol": 365, "log10_of_the_prefactor_of_exp(−ΔH/RT)_per_s": 20.7}}, "400 °C": {"log10_of_the_rate_per_s": {"ωB97M-V": -7.5, "PBE0-D3(BJ)": -6.5, "r²SCAN-D4": -6.7, "ωB97M(2)": -8.1, "CCSD(T)": -7.6}, "spread_across_methods_in_powers_of_ten": 1.6, "in_ωB97M-V": {"set_by": "the products' parting", "ΔH_kJ_per_mol": 363, "log10_of_the_prefactor_of_exp(−ΔH/RT)_per_s": 20.7}}}, "species": [{"species": "InCl2(hfac)", "name": "dichloro(hexafluoroacetylacetonato)indium", "formula": "C5HCl2F6InO2", "spin": "singlet", "starts_relaxed": {"by the learned potential": 24, "by DFT, until clearly higher": 3}, "in_PBE0-D3(BJ)": {"bonds_to_the_centre": [{"ligand": "Cl", "count": 2, "distances_Å": {"In–Cl": 2.294}, "bond_order": 0.92, "relaxed_force_constant_N_per_m": 231, "ligand's_intrinsic_charge_e": -0.36}, {"ligand": "hfac", "count": 1, "binds": "by 2 of its 2 possible donor atoms", "distances_Å": {"In–O": [2.125, 2.125]}, "sum_of_those_bonds'_orders": 0.82, "ligand's_intrinsic_charge_e": -0.44}], "angles_degrees": {"Cl–In–Cl": [128], "Cl–In–O": [109], "O–In–O": [86]}, "centre's_charge_e": {"intrinsic": 1.16, "Bader": 1.8}, "dipole_moment_D": 2.01, "highest_filled_level_eV": -8.77, "orbital_gap_eV": 5.17, "zero_point_energy_kJ_per_mol": 182.7, "entropy_at_298_K_J_per_mol_K": 560, "strongest_harmonic_infrared_bands_[cm⁻¹,km/mol]": [[1211, 478], [1249, 492], [1281, 425], [1513, 296], [1701, 527]], "atoms_Å": "In 0.000 0.000 0.000; Cl 1.831 -1.096 -0.842; Cl -0.717 2.123 -0.493; F -3.992 -3.332 1.571; C -3.410 -2.755 0.522; F -4.323 -2.025 -0.112; F -2.988 -3.712 -0.299; C -2.223 -1.860 0.928; O -1.670 -1.314 -0.059; C -1.902 -1.753 2.276; C -0.853 -0.975 2.754; C -0.595 -0.936 4.272; F -0.703 0.314 4.712; F -1.453 -1.693 4.952; F 0.636 -1.370 4.529; O -0.043 -0.264 2.108; H -2.496 -2.301 2.988"}}, {"species": "InCl2", "name": "indium dichloride", "formula": "Cl2In", "spin": "doublet", "⟨S²⟩_in_ωB97M-V": 0.755, "starts_relaxed": {"by the learned potential": 8, "by DFT, until clearly higher": 3}, "in_PBE0-D3(BJ)": {"bonds_to_the_centre": [{"ligand": "Cl", "count": 2, "distances_Å": {"In–Cl": 2.352}, "bond_order": 0.95, "relaxed_force_constant_N_per_m": 178, "ligand's_intrinsic_charge_e": -0.36}], "angles_degrees": {"Cl–In–Cl": [119]}, "centre's_charge_e": {"intrinsic": 0.72, "Bader": 1.12}, "centre's_intrinsic_spin_population": 0.67, "dipole_moment_D": 2.57, "highest_filled_level_eV": -7.11, "orbital_gap_eV": 2.65, "zero_point_energy_kJ_per_mol": 4.5, "entropy_at_298_K_J_per_mol_K": 312, "strongest_harmonic_infrared_bands_[cm⁻¹,km/mol]": [[320, 19], [349, 82]], "atoms_Å": "In 0.000 0.000 0.000; Cl -2.211 -0.617 0.513; Cl 1.285 -1.389 -1.397"}}, {"species": "hfac", "name": "the neutral radical of the hexafluoroacetylacetonato ligand", "formula": "C5HF6O2", "smiles": "[O]C(=CC(=O)C(F)(F)F)C(F)(F)F", "spin": "doublet", "⟨S²⟩_in_ωB97M-V": 0.775}], "run_times": ["search over shapes, conformers and spins, with the learned potential OrbMol-v2, 3 runs (3 to 17 atoms): 12 to 92 s each on 4 vCPUs (AMD EPYC).", "PBE0-D3(BJ) relaxations and vibrations, in the DFT code (17 atoms): 585 s on 16 vCPUs (AMD EPYC).", "single points in four functionals, with PBE0's charges and bond orders, in the DFT code (17 atoms): 138 s on 16 vCPUs (AMD EPYC).", "PBE0-D3(BJ) relaxations and vibrations, in the DFT code (3 atoms): 102 s on 4 vCPUs (AMD EPYC).", "single points in four functionals, with PBE0's charges and bond orders, in the DFT code (3 atoms): 43 s on 4 vCPUs (AMD EPYC).", "PBE0-D3(BJ) relaxations and vibrations, in the DFT code (14 atoms): 222 s on 8 vCPUs (AMD EPYC).", "single points in four functionals, with PBE0's charges and bond orders, in the DFT code (14 atoms): 73 s on 8 vCPUs (AMD EPYC).", "PBE0 single points without and with spin–orbit coupling, in the DFT code, 2 runs (14 to 17 atoms): 48 to 154 s each on 8 vCPUs (AMD EPYC).", "CCSD(T) in a triple-zeta basis, and MP2 in a quadruple-zeta one, in the DFT code (17 atoms): 51 s on one H200.", "PBE0 single points without and with spin–orbit coupling, in the DFT code (3 atoms): 23 s on 4 vCPUs (AMD EPYC).", "CCSD(T) in a triple-zeta basis, and MP2 in a quadruple-zeta one, in the DFT code (3 atoms): 14 s on 8 vCPUs (AMD EPYC).", "CCSD(T) in a triple-zeta basis, and MP2 in a quadruple-zeta one, in the DFT code (14 atoms): 47 s on one H100.", "PBE0-D3(BJ) single points of the two unrelaxed fragments, in the DFT code (14 atoms): 24 s on 8 vCPUs (AMD EPYC)."]}